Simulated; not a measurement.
{"material": "amorphous SiO₂/largely crystalline HfO₂ with an oxide layer of Zr, at 10.9×10¹⁴ cations/cm²", "family": "thinner and thicker dipole layers between amorphous silica and largely crystalline hafnia", "design": {"dopant": "Zr", "codopant": null, "share": 50, "cations": 12}, "added_cations_1e14_per_cm2": {"Zr": 10.88}, "method": "Learned potentials made this structure. NEP89 quenched the two films, and PET-MAD relaxed them, and then, with every mass set to 25 u, melted the middle of the stack at 5000 K, held it at 3200 K for 4.5 ps, cooled it to 1400 K in 9 ps and then to 100 K, and relaxed it. r²SCAN at 500 eV (PAW, Γ point, dipole correction) then relaxed it for up to 12 steps, towards 0.12 eV/Å. Atoms tagged 0 stayed where the potentials put them, and those tagged 2 moved as one body. The undoped stacks' and crystalline oxides' values were calculated beforehand in the DFT code, with the same PAW files. A threshold shift is the vacuum step of a blank, which is the same stack with a layer of HfO₂, less this stack's. The blank's layer has as many cations as this one. What HSE06 adds to the blank is taken from a blank with eight. No cell was tested for whether bonds still join the silica to the hafnia.", "check_against_measurements": "At this dose the method failed its check. With La, Al and Y, mean shifts from the blank were 0.37 V off, where predicting no shift gives 0.29, though the three came out in the measured order. From the stack with no layer, which wasn't the check's zero, they were 0.20 V off. The measured values were interpolated or scaled from other doses, and the other elements and quantities are unchecked at this one. No measured shift was compared for Zr.", "limits": "There is no silicon channel, gate metal or fixed charge, and the layer was put at the interface by hand. The potentials have no explicit long-range electrostatics. PET-MAD's energies favour large dipoles more than r²SCAN's do, so it probably exaggerates differences between layers. The slab's free faces can set its gap. The melt's height is fixed by an assumed volume for each oxide, which the added thickness mostly repeats.", "note": "This is one small glass. Its step scatters from glass to glass by 0.6 to 1.2 V, depending on the layer, so only the mean of many is a prediction. A state's shares are as the DFT code divides it among the atoms, and another division would give other shares.", "zero_of_the_shifts": "The blank only adds HfO₂ to HfO₂, which should shift nothing, yet its vacuum step lies 0.41 ± 0.05 V from that of the stack with no layer, for an unknown cause. So the zero of these shifts is unsure by about that much, and those from the blank were mostly more negative than the measured ones. This layer's mean shift is negative from the blank and positive from the stack with no layer, so the calculation doesn't show which way it moves a threshold.", "threshold_shift_of_all_cells_V": {"mean": -0.118, "standard_error": 0.066, "cells": 128, "mean_from_the_stack_with_no_layer": 0.292}, "r2SCAN": {"vacuum_step_hafnia_less_silica_eV": -2.102, "slab_gap_eV": 4.1, "highest_filled_state_shares": {"O": 0.94, "Si": 0.0, "Hf": 0.0, "Zr": 0.06}, "lowest_empty_state_shares": {"O": 0.36, "Si": 0.0, "Hf": 0.34, "Zr": 0.29}, "threshold_shift_V": 0.179, "largest_force_left_eV_per_angstrom": 0.091, "dopants": {"Zr": {"effective_coordination_number": 5.46, "oxygen_bond_angstrom": 2.101, "share_of_its_oxygens_on_Si": 0.26, "share_of_its_oxygens_on_Hf": 0.49}}, "Si_O_Si_bridges": 43, "oxygens_on_one_Si": 10, "O_O_bonds": 0}, "structure_from_the_learned_potentials": {"cell_angstrom": [10.5, 10.5, 31.0], "elements": "O O O O O O Si O Si Si Si O O O O O Si Si Si O O O O O O Si Si Si O O O Si O O O O Si O O O O Si O O O O Si Si O O Si Si O O Si O O O O O Si Si Si Si O O O Si O O O Si O O Hf O O Hf Hf Hf O O O Hf O O O O Hf O O O Hf O O Hf O O O O Hf O Hf O O Hf O O O O O O Hf Hf Hf O Hf Hf O O O Hf Hf O Hf O O O Hf O Hf O O O O O O O O Hf Hf O O Hf O Zr Zr O O O O Zr O O O O O Zr O Zr O O O O O Zr O Zr O Zr Zr O Zr O O Zr Zr O O O", "tags": "010001100100101110101101100111011110100001101111011100001100000110101010222211121121122122122121222111221222211122111111122211121211212121222211111111111111111111111111111111111111", "positions_angstrom": [[2.609, 7.785, 8.439], [8.494, 8.829, 11.568], [5.663, 5.964, 8.656], [4.306, 8.141, 6.491], [8.296, 1.01, 6.328], [7.824, 1.051, 11.628], [9.185, 1.875, 11.367], [8.242, 5.737, 7.651], [5.286, 4.387, 8.59], [8.687, 2.758, 14.174], [10.488, 8.053, 6.605], [6.395, 3.799, 7.581], [10.012, 2.911, 15.166], [2.153, 3.563, 5.871], [5.413, 3.802, 10.059], [1.352, 9.789, 9.525], [1.076, 3.374, 14.975], [8.825, 5.439, 6.165], [1.292, 8.199, 9.243], [3.838, 4.085, 7.928], [4.626, 1.346, 10.228], [4.05, 7.553, 18.496], [0.274, 1.742, 6.161], [3.199, 3.394, 11.389], [5.296, 10.133, 16.459], [6.728, 1.001, 6.658], [0.624, 3.317, 6.405], [0.405, 5.734, 16.431], [7.78, 6.863, 9.946], [10.218, 0.652, 11.057], [6.477, 1.127, 8.286], [5.593, 0.317, 9.42], [4.203, 7.565, 13.087], [6.367, 9.894, 10.497], [1.798, 5.572, 12.44], [6.797, 8.0, 7.675], [0.39, 3.358, 9.506], [1.538, 8.068, 6.087], [9.853, 0.628, 8.356], [2.889, 5.972, 6.416], [6.051, 10.086, 6.234], [0.684, 5.997, 11.278], [1.3, 1.996, 9.604], [4.785, 4.361, 5.511], [9.64, 6.617, 15.992], [1.681, 3.112, 13.497], [4.689, 2.758, 11.058], [0.442, 0.605, 9.606], [9.567, 6.902, 5.867], [9.411, 2.906, 10.099], [7.356, 10.002, 11.762], [8.288, 7.196, 11.455], [9.976, 4.324, 5.835], [4.895, 9.647, 8.556], [7.15, 6.618, 8.468], [6.222, 2.207, 5.674], [1.699, 6.564, 16.971], [1.231, 7.352, 10.601], [7.487, 4.775, 5.402], [0.604, 3.731, 7.96], [3.409, 4.463, 6.394], [5.507, 8.925, 7.237], [6.265, 3.812, 5.96], [2.644, 4.147, 12.699], [1.098, 5.028, 15.096], [0.049, 7.833, 8.257], [5.48, 2.743, 12.432], [2.859, 7.511, 6.856], [7.189, 6.829, 12.603], [9.984, 9.557, 6.256], [6.596, 9.678, 13.185], [9.77, 0.587, 6.749], [8.931, 3.654, 23.584], [1.938, 8.905, 23.591], [7.181, 10.318, 24.069], [3.681, 1.259, 25.598], [9.042, 4.52, 19.848], [5.359, 8.786, 21.453], [0.202, 0.843, 20.045], [5.433, 2.406, 25.172], [0.259, 10.08, 21.888], [7.039, 8.297, 15.626], [3.687, 8.95, 25.549], [8.945, 3.153, 18.101], [7.232, 4.734, 21.873], [1.934, 6.183, 23.781], [7.184, 6.509, 25.593], [0.147, 4.754, 22.01], [7.183, 5.068, 24.068], [1.934, 3.655, 23.587], [7.056, 7.013, 18.046], [5.436, 3.652, 23.585], [3.682, 10.318, 24.073], [0.269, 9.003, 17.477], [8.933, 8.902, 23.587], [5.215, 3.547, 18.084], [0.185, 6.509, 25.596], [5.432, 0.931, 23.784], [7.184, 1.26, 25.594], [8.726, 1.994, 19.796], [0.026, 6.058, 20.318], [1.924, 7.034, 19.948], [8.932, 2.406, 25.169], [3.684, 3.7, 25.543], [1.907, 9.839, 19.759], [1.935, 7.654, 25.173], [1.934, 0.932, 23.783], [0.183, 1.26, 25.596], [3.685, 6.507, 25.594], [5.527, 4.673, 19.92], [9.869, 6.933, 18.656], [3.501, 4.868, 21.782], [0.183, 10.319, 24.072], [3.684, 5.068, 24.067], [9.052, 8.77, 21.51], [5.796, 7.06, 20.522], [5.674, 3.301, 21.514], [3.934, 6.131, 20.15], [3.854, 2.306, 21.573], [1.308, 4.444, 19.83], [2.062, 1.986, 19.936], [5.434, 7.655, 25.169], [1.933, 2.405, 25.171], [0.182, 8.951, 25.547], [7.286, 5.822, 19.67], [3.508, 4.536, 18.573], [9.084, 9.991, 19.869], [8.933, 0.93, 23.781], [1.942, 8.65, 21.475], [5.432, 8.903, 23.584], [8.853, 3.294, 21.54], [7.194, 9.639, 21.871], [5.434, 6.18, 23.779], [2.713, 9.482, 16.779], [7.181, 8.951, 25.544], [0.143, 2.218, 21.535], [7.183, 3.702, 25.545], [3.694, 10.124, 21.824], [0.18, 3.702, 25.542], [0.183, 5.07, 24.069], [8.934, 7.655, 25.172], [8.934, 6.182, 23.782], [4.654, 7.24, 15.581], [1.904, 3.447, 21.489], [3.664, 7.592, 21.639], [2.001, 8.173, 18.163], [0.836, 9.516, 15.537], [2.07, 2.848, 16.155], [4.818, 1.668, 14.908], [5.155, 4.049, 16.235], [7.401, 9.544, 17.84], [8.879, 8.012, 17.231], [1.559, 8.025, 14.468], [0.205, 1.921, 18.252], [5.41, 9.977, 19.769], [5.664, 2.034, 19.649], [0.256, 7.556, 21.719], [3.047, 6.744, 14.391], [7.982, 1.354, 14.54], [3.482, 0.856, 16.086], [1.809, 0.58, 14.965], [9.671, 6.353, 11.748], [9.222, 9.65, 15.693], [3.697, 1.856, 17.951], [7.669, 1.556, 17.459], [7.279, 0.497, 19.252], [7.523, 3.845, 14.394], [3.862, 0.93, 20.1], [7.21, 2.144, 21.836], [7.373, 0.008, 15.838], [5.516, 8.218, 17.192], [7.225, 4.206, 18.141], [6.037, 7.859, 13.842], [0.058, 4.43, 17.405], [0.765, 4.703, 10.311], [1.874, 3.255, 18.189], [5.524, 3.413, 14.353], [8.5, 6.996, 20.818], [9.365, 2.778, 12.692], [3.806, 4.703, 13.724]]}, "structure_after_r2SCAN": {"cell_angstrom": [10.5, 10.5, 31.0], "elements": "O O O O O O Si O Si Si Si O O O O O Si Si Si O O O O O O Si Si Si O O O Si O O O O Si O O O O Si O O O O Si Si O O Si Si O O Si O O O O O Si Si Si Si O O O Si O O O Si O O Hf O O Hf Hf Hf O O O Hf O O O O Hf O O O Hf O O Hf O O O O Hf O Hf O O Hf O O O O O O Hf Hf Hf O Hf Hf O O O Hf Hf O Hf O O O Hf O Hf O O O O O O O O Hf Hf O O Hf O Zr Zr O O O O Zr O O O O O Zr O Zr O O O O O Zr O Zr O Zr Zr O Zr O O Zr Zr O O O", "tags": "010001100100101110101101100111011110100001101111011100001100000110101010222211121121122122122121222111221222211122111111122211121211212121222211111111111111111111111111111111111111", "positions_angstrom": [[2.609, 7.785, 8.439], [8.454, 8.828, 11.575], [5.663, 5.964, 8.656], [4.306, 8.141, 6.491], [8.296, 1.01, 6.328], [7.797, 1.05, 11.587], [9.161, 1.859, 11.304], [8.242, 5.737, 7.651], [5.286, 4.387, 8.59], [8.724, 2.696, 14.076], [10.488, 8.053, 6.605], [6.395, 3.799, 7.581], [10.048, 2.802, 15.083], [2.153, 3.563, 5.871], [5.469, 3.779, 10.047], [1.353, 9.782, 9.533], [1.107, 3.261, 14.801], [8.825, 5.439, 6.165], [1.291, 8.196, 9.238], [3.838, 4.085, 7.928], [4.576, 1.346, 10.164], [4.048, 7.436, 18.283], [0.274, 1.742, 6.161], [3.197, 3.448, 11.248], [5.276, 9.859, 16.15], [6.728, 1.001, 6.658], [0.624, 3.317, 6.405], [0.48, 5.644, 16.235], [7.804, 6.868, 9.928], [10.199, 0.631, 11.046], [6.477, 1.127, 8.286], [5.581, 0.317, 9.412], [4.131, 7.501, 13.061], [6.295, 9.902, 10.546], [1.789, 5.546, 12.387], [6.797, 8.0, 7.675], [0.352, 3.345, 9.49], [1.538, 8.068, 6.087], [9.853, 0.628, 8.356], [2.889, 5.972, 6.416], [6.051, 10.086, 6.234], [0.65, 5.994, 11.266], [1.278, 1.996, 9.621], [4.785, 4.361, 5.511], [9.677, 6.482, 15.832], [1.662, 3.018, 13.302], [4.662, 2.747, 10.989], [0.439, 0.596, 9.602], [9.567, 6.902, 5.867], [9.36, 2.864, 10.019], [7.326, 10.005, 11.777], [8.271, 7.194, 11.443], [9.976, 4.324, 5.835], [4.895, 9.647, 8.556], [7.15, 6.618, 8.468], [6.222, 2.207, 5.674], [1.843, 6.487, 16.593], [1.213, 7.336, 10.586], [7.487, 4.775, 5.402], [0.604, 3.731, 7.96], [3.409, 4.463, 6.394], [5.507, 8.925, 7.237], [6.265, 3.812, 5.96], [2.629, 4.119, 12.59], [1.102, 4.909, 14.888], [0.049, 7.833, 8.257], [5.386, 2.653, 12.4], [2.859, 7.511, 6.856], [7.13, 6.784, 12.529], [9.984, 9.557, 6.256], [6.611, 9.675, 13.237], [9.77, 0.587, 6.749], [9.02, 3.558, 23.326], [2.027, 8.809, 23.332], [7.27, 10.222, 23.811], [3.77, 1.163, 25.34], [9.159, 4.45, 19.567], [5.443, 8.689, 21.185], [0.274, 0.729, 19.802], [5.522, 2.31, 24.914], [0.32, 9.982, 21.639], [7.109, 8.112, 15.471], [3.776, 8.854, 25.291], [9.024, 3.025, 17.829], [7.324, 4.672, 21.586], [2.023, 6.087, 23.523], [7.273, 6.413, 25.335], [0.229, 4.659, 21.762], [7.272, 4.972, 23.81], [2.023, 3.559, 23.328], [7.242, 6.899, 17.861], [5.525, 3.556, 23.327], [3.772, 10.222, 23.814], [0.264, 9.063, 17.153], [9.022, 8.807, 23.329], [5.282, 3.434, 17.845], [0.274, 6.413, 25.337], [5.521, 0.835, 23.525], [7.272, 1.164, 25.336], [8.796, 1.902, 19.547], [0.136, 5.97, 20.067], [2.036, 6.899, 19.77], [9.021, 2.31, 24.911], [3.774, 3.605, 25.285], [1.898, 9.683, 19.517], [2.024, 7.558, 24.915], [2.023, 0.837, 23.524], [0.272, 1.165, 25.338], [3.774, 6.411, 25.336], [5.575, 4.562, 19.668], [10.347, 7.015, 18.362], [3.591, 4.763, 21.555], [0.272, 10.224, 23.814], [3.773, 4.972, 23.809], [9.144, 8.672, 21.239], [5.893, 6.966, 20.268], [5.757, 3.204, 21.266], [4.006, 6.048, 19.899], [3.945, 2.21, 21.319], [1.399, 4.315, 19.611], [2.137, 1.835, 19.712], [5.523, 7.559, 24.911], [2.022, 2.31, 24.913], [0.272, 8.855, 25.289], [7.358, 5.672, 19.453], [3.564, 4.398, 18.348], [9.163, 9.877, 19.588], [9.022, 0.834, 23.523], [2.031, 8.528, 21.236], [5.521, 8.807, 23.326], [8.964, 3.214, 21.272], [7.282, 9.537, 21.596], [5.523, 6.084, 23.521], [2.648, 9.414, 16.6], [7.27, 8.856, 25.286], [0.221, 2.116, 21.292], [7.272, 3.606, 25.287], [3.775, 10.029, 21.558], [0.269, 3.606, 25.284], [0.272, 4.974, 23.81], [9.023, 7.559, 24.914], [9.023, 6.086, 23.523], [4.707, 7.076, 15.482], [2.005, 3.326, 21.245], [3.771, 7.498, 21.415], [1.867, 8.044, 17.955], [0.874, 9.509, 15.224], [2.131, 2.723, 15.941], [5.136, 1.616, 15.02], [5.191, 4.164, 16.082], [7.42, 9.455, 17.563], [8.956, 7.984, 16.937], [1.524, 7.938, 14.279], [0.274, 1.821, 18.025], [5.473, 9.847, 19.48], [5.764, 1.912, 19.439], [0.334, 7.458, 21.497], [2.997, 6.617, 14.377], [8.073, 1.266, 14.344], [3.59, 0.662, 15.889], [2.046, 0.462, 14.634], [9.657, 6.377, 11.776], [9.207, 9.527, 15.382], [3.786, 1.728, 17.741], [7.726, 1.452, 17.216], [7.362, 0.395, 18.983], [7.572, 3.783, 14.349], [3.964, 0.833, 19.839], [7.313, 2.09, 21.624], [7.333, -0.126, 15.512], [5.606, 8.036, 17.064], [7.296, 4.065, 17.947], [5.959, 7.771, 13.771], [0.184, 4.359, 17.232], [0.673, 4.69, 10.315], [1.957, 3.126, 17.974], [5.578, 3.377, 14.28], [8.662, 6.916, 20.426], [9.386, 2.798, 12.596], [3.769, 4.619, 13.661]]}, "run_times": ["melt and quench of 2 cells with the learned potential PET-MAD, 64 runs (180 atoms): 3,702 to 5,894 s each on 4 vCPUs (AMD EPYC, Intel Xeon).", "r²SCAN relaxation, 128 runs (180 atoms): 91 to 1,520 s each on 16 vCPUs (AMD EPYC, Intel Xeon).", "HSE06 single point, 4 runs (180 atoms): 464 to 622 s each on 16 vCPUs (AMD EPYC)."]}